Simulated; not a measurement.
{"formula": "TiMoSn4", "space_group": "I4/mcm", "property": "optical response and colour of a metal", "method": {"name": "r²SCAN", "program": "dft", "known_error": "In our tests on 21 metals, its reflectance near 633 nm missed the measured one by 4 percentage points in the median, but by 19 to 28 in copper, TiN and AuAl₂, and in an earlier test by 38 in VN."}, "notes": ["The spectrum is that of independent particles, without local fields or spin–orbit coupling. The free electrons' damping isn't calculated, but taken as 0.1 eV. The transitions between bands are smeared by 0.1 eV, and their lifetimes, which would smooth peaks and dips, are left out.", "A reflectance is a flat surface's at normal incidence, and the colour is that of its mirror reflection in daylight. They and ε are means over polarisations. The film is free-standing and has that mean ε, and the sunlight is AM1.5G. The sphere is far smaller than the wavelength, and a value for a range is a mean over photon energy. The dip is the lowest clear local minimum from 390 to 750 nm, and its place is only rough.", "The lowest plasmon is taken as the first energy at which ε₁ rises through zero with an ε₂ under 2, or under 5 if that zero is sharp. The strongest peak of energy loss can lie far higher. Over 8 eV ε₁ often grazes zero, so the plasmon can be many eV wide, and another zero could have counted. Its energy hasn't been tested against measurement.", "The remaining notes are on the crystal's structure and ground state.", "r²SCAN puts grey tin, the reference for Sn, about 0.1 eV per atom too far below white tin, the metal (against the real difference in Mehl et al., arXiv:2010.07168). So a metal's formation energy can be about 0.1 eV too high for each Sn atom, as our fit to measured intermetallics also finds, with a wide scatter. That changes its energy above the hull only where elemental Sn is a competing phase."], "structure": {"cell": {"a": 6.825, "c": 11.161}, "sites": [["Ti", "4c", 0, 0, 0], ["Mo", "4a", 0, 0, 0.25], ["Sn", "16l", 0.1547, 0.6547, 0.1349]], "relaxed_in": "r²SCAN", "starting_structure": "a calculated one from the Alexandria database"}, "values": {"unscreened_plasma_energy_of_free_electrons_eV": 2.64, "least_unscreened_plasma_energy_over_polarisations_eV": 2.48, "polarisation_of_plasmon_and_onset": "none, as they are those of the mean ε", "lowest_plasmon_eV": 15.65, "interband_onset_eV": null, "reflectance_percent": {"450 nm": 48, "550 nm": 48, "633 nm": 51, "650 nm": 51}, "permittivity_at_633_nm": {"ε1": 6.7, "ε2": 22}, "dip_in_reflectance": {"wavelength_nm": 500, "reflectance_percent": 46}, "interband_ε2": {"0.5 eV": 28, "0.75 eV": 40, "1 eV": 45, "1.25 eV": 35, "1.5 eV": 26, "2 eV": 21, "3 eV": 20, "5 eV": 13}, "colour_CIELAB": {"L*": 75, "a*": 2, "b*": 1, "C*": 2}, "sunlight_absorbed_by_an_opaque_piece_percent": 46, "daylight_through_a_10_nm_film_percent": 23, "width_of_hyperbolic_range_eV": 0.0, "absorption_of_a_small_sphere_in_water_um2_per_um3": {"400 to 700 nm": 10, "700 to 1350 nm": 4.4}, "mean_interband_ε2_from_800_to_2500_nm": 37}, "ground_state": {"method": "r²SCAN", "program": "dft", "energy_above_hull_meV_per_atom": 27, "magnetic_order": "none"}, "notes_on_the_results": {"notes": ["The free electrons' plasma energy is 2.64 eV (2.7 across c and 2.5 along c). The mean ε₁ first rises through zero at 0.32 eV, but with an ε₂ of 39 that is too damped to count as a plasmon. The lowest zero that is sharp, or has little loss, is the plasmon at 15.65 eV.", "Up to 8 eV, the mean ε₂ of the transitions between bands has local peaks of 46 at 0.9 eV and 25 at 3.6 eV. It is already over 1 at 0.3 eV, the lowest energy that is looked at, so no onset is given. A clear window, in which it stays under 1 just above the plasmon, is looked for only where the plasmon lies under 5 eV.", "At 633 nm, depending on the polarisation, it reflects 48% across c and 56% along c, a contrast of 7 points by the unrounded values.", "The absorption of a small sphere of it in water has no strong, clear peak between 0.5 and 5 eV, but rises to 38 μm² per μm³ by 5 eV. The sphere's plasmon needs ε₁ near −3.5 and a small ε₂.", "From 3.53 eV to 3.85 eV, ε₁ is negative for one polarisation and positive for another, and that is the widest of several such stretches. But to count as hyperbolic it has to be larger in size than ε₂ in both, and no such range is 0.05 eV wide. Within that stretch it comes nearest at 3.67 eV, where ε is 5.6 + 24i across c and −6.2 + 27i along c."]}, "run_times": {"this_property": ["r²SCAN single point with independent-particle optics (12 atoms, 245 k-points, 177 bands, k·p interpolation between the k-points): 1.8 min on 4 vCPUs (AMD EPYC)."]}}